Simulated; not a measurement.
{"formula": "Na3As", "space_group": "Fm-3m", "property": "band gap under pressure", "method": {"name": "r²SCAN, from cells of slightly less and more volume with the shape and atoms relaxed, at 0 K", "program": "dft", "known_error": "In our tests of r²SCAN on nine mostly stiff crystals without moments, the gap's dE/d ln V was on average 1.0 eV from the measured one and its dE/dP 7 meV per GPa, though a soft crystal's error per GPa can be many times that."}, "notes": ["The remaining notes are on the crystal's structure and ground state.", "A real form can lie above another if it is made at high pressure or temperature. DFT can also misrank two forms, as r²SCAN puts rutile above anatase, and hcp Co above bcc."], "caution": "The crystal's structure or ground state is in some doubt; see the notes after the results.", "values": {"gap_slope_with_pressure_meV_per_GPa": 148, "gap_slope_with_log_volume_eV": -4.08, "least_direct_gap_slope_with_log_volume_eV": -4.08, "hydrostatic_bulk_modulus_GPa": 27.5}, "measured": ["Measured on Na3As (β): bulk modulus 35.4 GPa.", "Measured on Na3As (α, P63/mmc): bulk modulus 24.5 GPa."], "structure": {"cell": {"a": 7.075}, "sites": [["Na", "4a", 0, 0, 0], ["Na", "8c", 0.25, 0.25, 0.25], ["As", "4b", 0.5, 0.5, 0.5]], "relaxed_in": "r²SCAN", "starting_structure": "a calculated one from the Materials Project"}, "ground_state": {"method": "r²SCAN", "program": "dft", "energy_above_hull_meV_per_atom": 43, "band_gap_eV": 0.87, "magnetic_order": "none"}, "notes_on_the_results": {"notes": ["With 2% less and more volume (steps of 0.02 in ln V), and the shape and atoms relaxed, the pressure changes by +0.57 and −0.53 GPa, which is a bulk modulus of 27.5 GPa.", "The r²SCAN gap changes by +83 meV when squeezed and by −80 meV when stretched, so dE/d ln V is −4.08 eV and dE/dP is 148.4 meV per GPa.", "The gap stays direct, so the least direct gap has nearly the same slope.", "The remaining notes are on the crystal's structure and ground state.", "The crystal lies 43 meV per atom above another structure of this formula, one from the Materials Project in space group P6_3cm.", "At its size, the gap in r²SCAN is typically 20 to 40% too narrow, by our tests, and can be under half the real one."]}, "run_times": {"this_property": ["r²SCAN relaxation in a fixed cell, 3 runs (4 atoms, 432 k-points, 1 step): 4 to 5 s each on 4 vCPUs (AMD EPYC), summing to 14 s.", "r²SCAN single point with band energies, 3 runs (4 atoms, bands at 20 k-points): from 4 s (6×6×6 k-mesh) to 5 s (7×7×7 k-mesh) on 4 vCPUs, summing to 13 s.", "Together these used 1.8 vCPU-minutes."]}}